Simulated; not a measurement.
{"formula": "Li2Mn2OF6", "space_group": "P-1", "property": "relaxed structure and formation energy", "method": {"name": "r²SCAN+U (U = 1.7 eV on Mn)", "program": "dft", "known_error": "On oxides and halides with a U in our tests, it missed measured formation enthalpies by 0.03 eV per atom and volumes by 1% on average. Its competing phases and elements may have used any of our builds. Put on one zero, their energies agreed within 0.13 meV per atom in nine of ten, but about one magnetic run in fifty ended in another state."}, "notes": ["A learned potential took the relaxation's first steps, and DFT finished it. No distortion of lower symmetry was looked for, except any that an order of spins or orbitals brings, so the crystal may be unstable against one.", "The hull is built from a list of measured and predicted phases of these elements, in the same method. Most of those were relaxed by a learned potential and then loosely by DFT, which in a few left the potential's cell as it was.", "The energies of the metals with a U, and of O₂, F₂ and Cl₂, each have a shift that is fitted to measured formation enthalpies.", "In our tests on fluorides of Cr and Co, the method favoured the metal's higher valence by about 0.2 eV per metal atom, which bears on the energy above the hull.", "A label such as Li1 counts that element's sites, in the structure's order.", "The formation energy is relative to bcc Li, Mn's fitted energy, O₂'s fitted energy and F₂'s fitted energy.", "The relaxed crystal is itself among the listed phases, one from the Materials Project.", "In our tests on five chlorides and bromides, the gap in r²SCAN with a U was up to 1.5 eV too narrow. We have tested no fluoride, whose gap may be several eV too narrow.", "r²SCAN+U can choose the wrong magnetic order, or give one to a crystal that really has none."], "caution": "Some of these results are doubtful; see the notes after them.", "values": {"formation_energy_eV_per_atom": -2.815, "energy_above_hull_meV_per_atom": 23, "band_gap_eV": 1.8, "gap_is_direct": false, "least_direct_gap_eV": 1.85, "density_g_per_cm3": 3.58, "volume_Å3_per_atom": 10.69, "magnetic_order": "ferromagnetic", "kind_of_order_is_decided_in_this_method": false, "net_moment_μB_per_formula_unit": 8.0, "dimensions_of_bonding": 3, "is_polar": false, "nearest_neighbours_Å": {"Mn–F": 1.85, "Mn–O": 1.89, "Li–F": 1.9}, "neighbours": {"Li1": "5 F (3 at 1.90 to 1.91 and 2 at 2.18 to 2.19 Å) and 1 O at 2.42 Å [LiF₅O octahedron, uneven bonds, angles 70 to 107°]", "Li2": "6 F at 1.97 to 2.25 Å [LiF₆ octahedron, uneven bonds, angles 82 to 98°]", "Mn1": "4 F (2 at 1.85 to 1.91 and 2 at 2.14 to 2.17 Å) and 2 O at 1.93 Å [MnF₄O₂ octahedron, uneven bonds, angles 78 to 103°]", "Mn2": "5 F at 1.85 to 2.20 Å and 1 O at 1.89 Å [MnF₅O octahedron, uneven bonds, angles 79 to 99°]", "O": "3 Mn (1 at 1.89 and 2 at 1.93 Å) and 1 Li at 2.42 Å", "F1 and F4": "1 Mn at 1.85 Å and 2 Li at 1.91 to 2.04 Å", "F2": "2 Li at 1.97 and 2.18 Å and 2 Mn at 2.12 and 2.14 Å", "F3": "1 Mn at 1.91 Å and 3 Li (1 at 1.91, 1 at 2.19 and 1 at 2.25 Å)", "F5 and F6": "2 Mn (1 at 1.88 to 1.90 and 1 at 2.17 to 2.20 Å) and 1 Li at 1.90 to 1.99 Å"}, "shortest_distances_of_other_pairs_Å": {"Li–Mn": 2.81, "Mn–Mn": 2.93, "Li–Li": 2.95}, "lowest_mixture_of_other_formulas": [{"formula": "Li2MnF5", "space_group": "C2/c", "share_of_atoms": 0.727, "formation_energy_eV_per_atom": -3.005, "structure_is_from": "the Materials Project"}, {"formula": "MnF2", "space_group": "P4_2/mnm", "share_of_atoms": 0.136, "formation_energy_eV_per_atom": -2.953, "structure_is_from": "the Materials Project"}, {"formula": "MnO2", "space_group": "P4_2/mnm", "share_of_atoms": 0.136, "formation_energy_eV_per_atom": -1.836, "structure_is_from": "the Materials Project"}], "energy_above_that_mixture_meV_per_atom": 23}, "structure": {"cell": {"a": 5.554, "b": 6.911, "c": 7.248, "alpha": 62.91, "beta": 71.89, "gamma": 79.35}, "sites": [["Li", "2i", 0.1865, 0.1082, 0.2894], ["Li", "2i", 0.2913, 0.6314, 0.5799], ["Mn", "2i", 0.1611, 0.0836, 0.7795], ["Mn", "2i", 0.2777, 0.6369, 0.093], ["O", "2i", 0.0002, 0.8192, 0.998], ["F", "2i", 0.0788, 0.3977, 0.259], ["F", "2i", 0.1875, 0.783, 0.3099], ["F", "2i", 0.2147, 0.9637, 0.5784], ["F", "2i", 0.3396, 0.3316, 0.5934], ["F", "2i", 0.4265, 0.5269, 0.8362], ["F", "2i", 0.4798, 0.8775, 0.8903]], "relaxed_in": "r²SCAN+U (U = 1.7 eV on Mn)", "before_relaxation": {"source": "a calculated one from the Materials Project", "space_group": "P-1", "cell": {"a": 5.727, "b": 7.034, "c": 7.423, "alpha": 62.8, "beta": 71.13, "gamma": 78.82}, "sites": [["Li", "2i", 0.1896, 0.106, 0.2879], ["Li", "2i", 0.2897, 0.6302, 0.5807], ["Mn", "2i", 0.1587, 0.0833, 0.7781], ["Mn", "2i", 0.2778, 0.638, 0.0916], ["O", "2i", 0.0012, 0.8193, 0.9994], ["F", "2i", 0.0806, 0.3985, 0.2558], ["F", "2i", 0.1845, 0.7822, 0.3082], ["F", "2i", 0.2106, 0.9621, 0.5792], ["F", "2i", 0.3409, 0.3294, 0.5938], ["F", "2i", 0.4289, 0.5245, 0.8386], ["F", "2i", 0.473, 0.8808, 0.8869]]}}, "notes_on_the_results": {"notes": ["Through its 1 O and 5 F, Li1 shares a face with 1 Mn, edges with 3 Li, and corners with 7 Mn. Through its 6 F, Li2 shares edges with 3 Li, and corners with 8 Mn. Through its 2 O and 4 F, Mn1 shares a face with 1 Li, edges with 3 Mn, and corners with 7 Li. Through its 1 O and 5 F, Mn2 shares edges with 3 Mn, and corners with 8 Li.", "Learned potentials relaxed some other structures of this formula and put them higher, and DFT didn't calculate them, so one may still be lower. The nearest are in space groups P1 and Cc, and are estimated to lie about 50 and 60 meV per atom higher.", "The magnetic order is undecided, since the lowest states are too close to rank with confidence.", "Occupations of the d shells' natural orbitals, out of 1 for each spin, with U = 1.7 eV on Mn: Mn1, majority 1.00, 0.99 × 3, 0.44 and minority 0.23, 0.12, 0.08, 0.06 × 2; Mn2, majority 1.00, 0.99 × 3, 0.41 and minority 0.22, 0.12, 0.08, 0.06 × 2.", "The electrons with a U may settle in several states, and this is the lowest that a search found in this cell.", "The band gap is indirect, from a point near k = (−0.03, 0.42, 0.19) to a point near k = (0.5, −0.23, 0.06). Both edges of the gap belong to the majority spin. The least direct gap within one spin lies at the zone-boundary point k = (0, 0.5, 0). Here k is in the reciprocal axes of the conventional cell."]}, "run_times": {"relaxation_and_ground_state": ["The learned potential PET-OMat, first guess at the structure, which DFT may not use (22 atoms): 9 s on 4 vCPUs (Intel Xeon).", "r²SCAN+U single point, 36 runs (spin-polarised): from 14 s (22 atoms, 36 k-points, light settings) to 4.1 min (22 atoms, 256 k-points) on 4 vCPUs, summing to 22 min.", "r²SCAN+U single point, 13 runs (spin-polarised): from 7 s (44 atoms, 18 k-points, light settings) to 81 s (88 atoms, 64 k-points) on 16 vCPUs, summing to 4.3 min.", "r²SCAN+U single point (44 atoms, 18 k-points, spin-polarised, light settings): 3 s on one H100 GPU.", "r²SCAN+U search for the lowest filling of the orbitals (22 atoms, 12 k-points, spin-polarised, light settings): 3 s on one H100 GPU.", "r²SCAN+U search for the lowest filling of the orbitals (22 atoms, 12 k-points, spin-polarised, light settings): 29 s on 4 vCPUs (Intel Xeon Platinum 8488C).", "r²SCAN+U relaxation (22 atoms, 36 k-points, spin-polarised, 8 steps): 17 s on 16 vCPUs (AMD EPYC).", "r²SCAN+U single point with band energies (22 atoms, 256 k-points, bands at 156 k-points, spin-polarised): 51 s on 16 vCPUs (AMD EPYC).", "r²SCAN+U single point with band energies (22 atoms, 256 k-points, bands at 52 k-points, spin-polarised): 4 s on one H100 GPU.", "Together these used 3.0 vCPU-hours and 10 s of an H100."]}}